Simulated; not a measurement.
{"formula": "LaZnAl", "space_group": "Imm2", "property": "relaxed structure and formation energy", "method": {"name": "r²SCAN", "program": "dft", "known_error": "On alloys and other crystals with few anions or none in our tests, it missed measured formation enthalpies by 0.05 eV per atom and volumes by 1.5% on average. Its competing phases and elements may have used any of our builds. Put on one zero, their energies agreed within 0.13 meV per atom in nine of ten, but about one magnetic run in fifty ended in another state."}, "notes": ["A learned potential took the relaxation's first steps, and DFT finished it. No distortion of lower symmetry was looked for, except any that an order of spins or orbitals brings, so the crystal may be unstable against one.", "The hull is built from a list of measured and predicted phases of these elements, in the same method. Most of those were relaxed by a learned potential and then loosely by DFT, which in a few left the potential's cell as it was.", "The states at the Fermi level are averaged over about 0.1 eV.", "A label such as La1 counts that element's sites, in the structure's order.", "The formation energy is relative to double hcp La, hcp Zn and fcc Al."], "structure": {"cell": {"a": 4.675, "b": 7.77, "c": 7.597}, "sites": [["La", "2a", 0, 0, 0], ["La", "2b", 0, 0.5, 0.0851], ["Zn", "4d", 0, 0.1893, 0.3767], ["Al", "4d", 0, 0.3106, 0.7017]], "relaxed_in": "r²SCAN", "before_relaxation": {"source": "a calculated one from the Alexandria database", "space_group": "Imm2", "cell": {"a": 4.685, "b": 7.751, "c": 7.659}, "sites": [["La", "2a", 0, 0, 0], ["La", "2b", 0, 0.5, 0.0834], ["Zn", "4d", 0, 0.1911, 0.3759], ["Al", "4d", 0, 0.3097, 0.7013]]}}, "values": {"formation_energy_eV_per_atom": -0.478, "energy_above_hull_meV_per_atom": 3, "cohesive_energy_eV_per_atom": 3.48, "band_gap_eV": 0.0, "states_at_fermi_level_per_eV_per_atom": 0.33, "unenhanced_sommerfeld_coefficient_mJ_per_K2_per_mol_of_atoms": 0.78, "density_g_per_cm3": 5.57, "volume_Å3_per_atom": 23.0, "magnetic_order": "none", "dimensions_of_bonding": 3, "is_polar": true, "nearest_neighbours_Å": {"Zn–Al": 2.64, "La–Al": 3.16, "La–Zn": 3.18}, "neighbours": {"La1": "6 Al (4 at 3.16 and 2 at 3.31 Å), 6 Zn (2 at 3.22 and 4 at 3.49 Å) and 4 La (2 at 3.92 and 2 at 3.94 Å)", "La2": "6 Zn (4 at 3.18 and 2 at 3.28 Å), 6 Al (2 at 3.26 and 4 at 3.48 Å) and 4 La (2 at 3.92 and 2 at 3.94 Å)", "Zn": "3 Al (1 at 2.64 and 2 at 2.69 Å), 1 Zn at 2.94 Å and 6 La at 3.18 to 3.49 Å", "Al": "3 Zn (1 at 2.64 and 2 at 2.69 Å), 1 Al at 2.94 Å and 6 La at 3.16 to 3.48 Å"}, "lowest_mixture_of_other_formulas": [{"formula": "La6Zn7Al5", "space_group": "Cm", "share_of_atoms": 0.857, "formation_energy_eV_per_atom": -0.471, "structure_is_from": "our own calculations"}, {"formula": "LaAl2", "space_group": "Fd-3m", "share_of_atoms": 0.143, "formation_energy_eV_per_atom": -0.541, "structure_is_from": "the Materials Project"}], "energy_above_that_mixture_meV_per_atom": 3}, "notes_on_the_results": {"notes": ["Another structure of this formula, one from the Materials Project in space group C2/m, is level with the crystal, and has nearly the same volume.", "No lower state came from starting with parallel or opposed spins."]}, "run_times": {"relaxation_and_ground_state": ["The learned potential PET-MAD, first guess at the structure, which DFT may not use (6 atoms): 30 s on 4 vCPUs (Intel Xeon).", "r²SCAN single point, 9 runs: from 11 s (6 atoms, 256 k-points, light settings) to 34 s (6 atoms, 256 k-points, spin-polarised, light settings) on 4 vCPUs, summing to 3.5 min.", "r²SCAN single point, 2 runs (12 atoms, 128 k-points, spin-polarised, light settings): 11 to 16 s each on 16 vCPUs (AMD EPYC).", "r²SCAN relaxation (6 atoms, 288 k-points, 6 steps): 29 s on 4 vCPUs (AMD EPYC).", "r²SCAN single point with band energies (6 atoms, 320 k-points, bands at 231 k-points): 10 s on 16 vCPUs (AMD EPYC).", "Together these used 28 vCPU-minutes."]}}